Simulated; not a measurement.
{"formula": "In5Bi", "space_group": "Cmmm", "property": "optical response and colour of a metal", "method": {"name": "r²SCAN", "program": "dft", "known_error": "In our tests on 21 metals, its reflectance near 633 nm missed the measured one by 4 percentage points in the median, but by 19 to 28 in copper, TiN and AuAl₂, and in an earlier test by 38 in VN."}, "notes": ["The spectrum is that of independent particles, without local fields or spin–orbit coupling. The free electrons' damping isn't calculated, but taken as 0.1 eV. The transitions between bands are smeared by 0.1 eV, and their lifetimes, which would smooth peaks and dips, are left out.", "A reflectance is a flat surface's at normal incidence, and the colour is that of its mirror reflection in daylight. They and ε are means over polarisations. The film is free-standing and has that mean ε, and the sunlight is AM1.5G. The sphere is far smaller than the wavelength, and a value for a range is a mean over photon energy.", "The lowest plasmon is taken as the first energy at which ε₁ rises through zero with an ε₂ under 2, or under 5 if that zero is sharp. The strongest peak of energy loss can lie far higher. Over 8 eV ε₁ often grazes zero, so the plasmon can be many eV wide, and another zero could have counted. Its energy hasn't been tested against measurement."], "values": {"unscreened_plasma_energy_of_free_electrons_eV": 7.11, "least_unscreened_plasma_energy_over_polarisations_eV": 6.82, "polarisation_of_plasmon_and_onset": "none, as they are those of the mean ε", "lowest_plasmon_eV": 11.13, "interband_onset_eV": null, "reflectance_percent": {"450 nm": 84, "550 nm": 83, "633 nm": 82, "650 nm": 82}, "permittivity_at_633_nm": {"ε1": -32, "ε2": 24}, "interband_ε2": {"0.5 eV": 213, "0.75 eV": 107, "1 eV": 66, "1.25 eV": 44, "1.5 eV": 34, "2 eV": 23, "3 eV": 7.9, "5 eV": 1.5}, "plasmonic_quality_−ε1/ε2_at_633_nm": 1.3, "colour_CIELAB": {"L*": 93, "a*": -1, "b*": -1, "C*": 1}, "sunlight_absorbed_by_an_opaque_piece_percent": 15, "daylight_through_a_10_nm_film_percent": 13, "width_of_hyperbolic_range_eV": 0.0, "absorption_of_a_small_sphere_in_water_um2_per_um3": {"400 to 700 nm": 5.8, "700 to 1350 nm": 1.5}, "mean_interband_ε2_from_800_to_2500_nm": 80}, "structure": {"cell": {"a": 4.95, "b": 13.186, "c": 5.102}, "sites": [["In", "2a", 0, 0, 0], ["In", "4i", 0, 0.3311, 0], ["In", "4j", 0, 0.1676, 0.5], ["Bi", "2c", 0.5, 0, 0.5]], "relaxed_in": "r²SCAN", "starting_structure": "a calculated one from the Alexandria database"}, "ground_state": {"method": "r²SCAN", "program": "dft", "energy_above_hull_meV_per_atom": 72, "magnetic_order": "none"}, "notes_on_the_results": {"notes": ["The free electrons' plasma energy is 7.11 eV (6.8 along a, 7.1 along b and 7.4 along c). With the transitions between bands, the lowest plasmon lies at 11.13 eV, where the mean ε₁ rises through zero and ε₂, with the free electrons' part, is 0.16.", "The mean ε₂ of the transitions between bands is already over 1 at 0.3 eV, the lowest energy that is looked at, so no onset is given. A clear window, in which it stays under 1 just above the plasmon, is looked for only where the plasmon lies under 5 eV.", "At 633 nm, depending on the polarisation, it reflects 85% along a, 79% along b and 82% along c, a contrast of 6 points.", "The absorption of a small sphere of it in water has no strong, clear peak between 0.5 and 5 eV, but rises to 79 μm² per μm³ by 5 eV. The sphere's plasmon needs ε₁ near −3.5 and a small ε₂."]}, "run_times": {"this_property": ["r²SCAN single point with independent-particle optics (6 atoms, 420 k-points, 210-point k-mesh for the optics, 88 bands, k·p interpolation between the k-points): 70 s on 4 vCPUs (AMD EPYC)."]}}